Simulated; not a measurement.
{"formula": "NaC3O3N3H3Cl", "space_group": "P6_3/mmc", "property": "spin–orbit splittings at the band edges", "method": {"name": "r²SCAN with spin–orbit coupling", "program": "dft", "known_error": "In our tests on 11 semiconductors with no atom heavier than tellurium, r²SCAN's split-off energies were typically 5% under the measured ones (in Carrier and Wei, arXiv:cond-mat/0403409), while its gaps are usually too narrow, and its spin splittings have had only one test against measurement (Sakano et al., arXiv:1205.3005)."}, "notes": ["The bands, and so the gap, were made self-consistent with spin–orbit coupling, with no atom moved.", "The crystal has an inversion, which with time reversal keeps every level twofold, so no band's spins are split.", "The remaining notes are on the crystal's structure and ground state.", "The gap in r²SCAN is typically 20 to 30% too narrow, by our tests."], "structure": {"cell": {"a": 7.673, "c": 6.352}, "sites": [["Na", "2a", 0, 0, 0], ["C", "6h", 0.7718, 0.5436, 0.25], ["O", "6h", 0.8641, 0.7282, 0.25], ["N", "6h", 0.5663, 0.1326, 0.25], ["H", "6h", 0.4883, 0.9766, 0.25], ["Cl", "2c", "1/3", "2/3", 0.25]], "relaxed_in": "r²SCAN", "starting_structure": "a measured one from the Crystallography Open Database"}, "values": {"r²SCAN_gap_without_the_coupling_eV": 4.75, "r²SCAN_gap_with_the_coupling_eV": 4.75, "valence_top_at": "Γ", "conduction_bottom_at": "K", "valence_spin_splitting_meV": 0, "valence_spin_splitting_coefficient_α_eV_Å": 0, "conduction_spin_splitting_meV": 0, "conduction_spin_splitting_coefficient_α_eV_Å": 0}, "ground_state": {"method": "r²SCAN", "program": "dft", "energy_above_hull_meV_per_atom": 0, "magnetic_order": "none"}, "notes_on_the_results": {"notes": ["Without the coupling, neither edge is a threefold level that lies clear of the other bands, so no split-off energy is given."]}, "run_times": {"this_property": ["r²SCAN+SOC single point with band energies (28 atoms, 36 k-points, with a search for the band edges over many further k-points): 15 s on 16 vCPUs (AMD EPYC)."]}}